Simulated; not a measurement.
{"formula": "MgZnSe2", "space_group": "P3m1", "property": "Seebeck coefficient against doping and temperature", "of": {"carriers": "electrons"}, "method": {"name": "Boltzmann equation at a constant relaxation time, on r²SCAN's bands with spin–orbit coupling and without rVV10", "program": "The DFT code and BoltzTraP2 26.3.1", "known_error": "In our only tests with gaps over 1 eV in r²SCAN, on three oxides and TiCoSb, whose gaps reach 2.2 eV, it fell short of all 14 measured coefficients, typically by a third."}, "notes": ["BoltzTraP2 interpolated the bands from 116 k-points that symmetry leaves distinct, and misses further points near the edges by about 1 meV.", "Each mass is that of one parabolic band with as many electrons and the same conductivity or Seebeck coefficient.", "The values without an axis are for grains of all orientations side by side.", "While one sign of carrier conducts, the coefficient depends on how the relaxation time changes with energy, and not on its length. The second set of values has scattering in proportion to the density of states, which in doped crystals missed measurements by more, nearly always falling short, and sometimes had the wrong sign.", "The highest power factor is sought among the dopings of 10¹⁷ to 10²¹ per cm³ that give the coefficient the carriers' own sign, and leave the Fermi level within 0.5 eV of the gap.", "Doping only moves the Fermi level in the static crystal's bands, which is crude at 10²¹ per cm³. Phonon drag and polarons are left out, and whether the crystal can be so doped or so heated isn't calculated.", "The remaining notes are on the crystal's structure and ground state.", "The gap in r²SCAN+rVV10 is typically 20 to 30% too narrow, by our tests."], "caution": "Some of these results are doubtful; see the notes after them.", "structure": {"cell": {"a": 4.086, "c": 6.706}, "sites": [["Mg", "1a", 0, 0, 0], ["Zn", "1b", "1/3", "2/3", 0.4989], ["Se", "1a", 0, 0, 0.6157], ["Se", "1b", "1/3", "2/3", 0.1341]], "relaxed_in": "r²SCAN+rVV10", "starting_structure": "a calculated one from the Open Quantum Materials Database"}, "values": {"net_doping_per_cm3": [1e+18, 1e+19, 1e+20, 1e+21], "seebeck_coefficient_microvolt_per_K": {"300 K": [-265, -101, -26, null], "600 K": [-355, -171, -53, null], "900 K": [-410, -220, -78, null]}, "seebeck_coefficient_with_scattering_by_density_of_states_microvolt_per_K": {"300 K": [-216, -66, -9, null], "600 K": [-301, -123, -20, null], "900 K": [-353, -165, -33, null]}, "seebeck_coefficient_by_axis_microvolt_per_K": {"a": {"300 K": [-265, -101, -27, null], "600 K": [-355, -172, -54, null], "900 K": [-411, -221, -80, null]}, "c": {"300 K": [-264, -100, -25, null], "600 K": [-353, -169, -50, null], "900 K": [-407, -217, -74, null]}}, "conductivity_over_relaxation_time_1e18_per_ohm_m_s": {"300 K": [0.16, 1.6, 12, null], "600 K": [0.16, 1.5, 12, null], "900 K": [0.15, 1.4, 12, null]}, "conductivity_over_relaxation_time_by_axis_1e18_per_ohm_m_s": {"a": {"300 K": [0.18, 1.7, 14, null], "600 K": [0.17, 1.6, 13, null], "900 K": [0.16, 1.6, 13, null]}, "c": {"300 K": [0.13, 1.3, 9.4, null], "600 K": [0.13, 1.2, 9.2, null], "900 K": [0.12, 1.1, 8.9, null]}}, "fermi_level_above_the_conduction_band_bottom_eV": {"300 K": [-0.01, 0.09, 0.4, null], "600 K": [-0.08, 0.07, 0.39, null], "900 K": [-0.17, 0.03, 0.38, null]}, "conductivity_mass_in_electron_masses": {"300 K": [0.17, 0.18, 0.23, null], "600 K": [0.18, 0.19, 0.24, null], "900 K": [0.19, 0.2, 0.24, null]}, "seebeck_mass_in_electron_masses": {"300 K": [0.17, 0.17, 0.19, null], "600 K": [0.17, 0.17, 0.19, null], "900 K": [0.17, 0.18, 0.19, null]}, "highest_power_factor_over_relaxation_time_1e10_W_per_m_K2_s": {"300 K": 1.7, "600 K": 4.5, "900 K": 8.1}, "doping_at_that_power_factor_per_cm3": {"300 K": 6e+18, "600 K": 2e+19, "900 K": 3e+19}, "seebeck_coefficient_at_that_power_factor_microvolt_per_K": {"300 K": -133, "600 K": -137, "900 K": -136}, "gap_of_these_bands_eV": 2.16}, "ground_state": {"method": "r²SCAN+rVV10", "program": "dft", "energy_above_hull_meV_per_atom": 33, "magnetic_order": "none"}, "notes_on_the_results": {"notes": ["The bands have a gap of 2.16 eV, against a gap of 2.28 eV without spin–orbit coupling.", "Within 0.3 eV of their bottom, the conduction bands have minima at Γ (one valley).", "A null Seebeck coefficient at one doping is where the Fermi level would lie over 0.5 eV beyond the gap, which wasn't calculated.", "The remaining notes are on the crystal's structure and ground state.", "Another structure of this formula, one from Alexandria in space group Pna2_1, lies 9 meV per atom below the crystal."]}, "run_times": {"this_property": ["r²SCAN single point, 2 runs (4 atoms): 5 s (450 k-points) and 6 s (144 k-points) on 4 vCPUs (AMD EPYC).", "r²SCAN single point with band energies, 2 runs (4 atoms, 144 k-points): 4 s (bands at 4 k-points) and 6 s (bands at 82 k-points) on 4 vCPUs (AMD EPYC).", "r²SCAN+SOC single point with band energies, 4 runs (4 atoms, 144 k-points): from 10 s (bands at 12 k-points) to 17 s (bands at 54 k-points) on 4 vCPUs (AMD EPYC), summing to 56 s.", "BoltzTraP2, band interpolation and Boltzmann transport (4 atoms, 12 bands, 116 irreducible k-points): 18 s on 4 vCPUs (AMD EPYC).", "BoltzTraP2, band interpolation and search for valleys (4 atoms, 12 bands, 116 irreducible k-points): 16 s on 4 vCPUs (AMD EPYC).", "Together these used 7.4 vCPU-minutes."]}}